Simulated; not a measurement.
{"formula": "NiO", "space_group": "Fm-3m", "property": "barrier to an ion's migration", "of": {"ion": "O", "charge": -2, "mechanism": "vacancy", "path": "the easiest"}, "method": {"name": "r²SCAN+U (U = 2.4 eV on Ni) in a supercell, on paths from nudged elastic bands in the learned potential PET-OMat", "program": "The DFT code, with UPET 0.3.1 and ASE 3.30 for the paths"}, "notes": ["The barrier is the least energy, above the lowest form of one isolated vacancy, at which the hops that were found join into an endless path. The energy to make the vacancy, its binding to other defects, and zero-point motion are left out.", "The supercell has 64 atoms and repeats every 8.4 Å, with the crystal's lattice held. The vacancy is made by removing O²⁻, against a uniform background charge, so no polaron goes with it.", "The potential's own values come from structures that the learned potential PET-OMat relaxed and DFT didn't. The potential was trained on PBE, and has no notion of charge.", "Fixed settings of the search for hops, unless a run says otherwise: BFGS relaxes the defect's forms to 0.015 eV/Å or for 150 steps, whichever comes first. A band starts with 5 to 9 images between its ends, and has springs of 1 eV/Å² and the improved tangent. FIRE moves it to 0.3 eV/Å or for 25 steps, and then, with its top image climbing and looser limits for the others, to 0.04 eV/Å or for 80 steps. A band that passes a resting place is split there. A top image that hasn't settled is then moved on its own, by BFGS. A hop is given up if its ends relax to other places, if over 0.12 eV/Å is left on its top image, or if an atom jumps over 2.2 Å between images. In a larger cell BFGS relaxes each form and saddle to 0.01 eV/Å or for 110 steps, with a saddle kept from moving along its band. Any band still running 120 minutes into the search is stopped, and so is any relaxation at 180 minutes.", "Fixed settings of DFT's correction of a hop: it takes up to 10 quasi-Newton steps, which start from the potential's force constants and move no atom over 0.2 Å. They end once the next is predicted to change the energy by under 0.02 eV, or 0.06 after the last that is allowed, and that change is added. A saddle whose first forces reach 0.15 eV/Å (rms) is also tested by a step off it.", "The remaining notes are on the crystal's structure and ground state.", "In our tests on oxides of divalent Mn or Ni, the gap in r²SCAN with a U was mostly too narrow, by up to 1.8 eV.", "r²SCAN+U can choose the wrong magnetic order, or give one to a crystal that really has none."], "caution": "Some of these results are doubtful; see the notes after them.", "values": {"barrier_eV": 2.72, "path_crosses_the_crystal": "in all three directions", "hops_calculated_in_DFT": [{"between": "two O sites", "length_Å": 2.96, "direction": "along ⟨110⟩", "saddle_above_the_lowest_form_eV": 2.72}], "neighbours_of_the_moving_ion": {"at_the_limiting_saddle": "2 Ni at 1.79 Å, 4 more Ni at 2.50 to 2.54 Å and 4 O at 2.64 Å", "nearest_other_atom_there": "Ni at 3.32 Å", "nearest_Ni_there_had_they_not_moved": "1.48 Å", "nearest_Ni_when_it_is_on_its_lattice_site": "6 at 2.09 Å"}, "by_the_learned_potential_alone": {"barrier_without_size_correction_eV": 4.0, "energies_along_the_limiting_hop_without_size_correction_eV": [0.0, 0.8, 2.87, 4.0, 3.03, 0.88, 0.0], "limiting_hop_bows_by_Å": 0.0}}, "structure": {"cell": {"a": 4.183}, "sites": [["Ni", "4a", 0, 0, 0], ["O", "4b", 0.5, 0.5, 0.5]], "relaxed_in": "r²SCAN+U (U = 2.4 eV on Ni)", "starting_structure": "a measured one from the Crystallography Open Database"}, "ground_state": {"method": "r²SCAN+U", "program": "dft", "energy_above_hull_meV_per_atom": 0, "magnetic_order": "antiferromagnetic"}, "notes_on_the_results": {"notes": ["The barrier isn't corrected for the strain between the defect and its periodic copies, which is often worth 0.1 eV. The potential's correction, from a cell of 256 atoms (14.5 Å), wasn't applied, since the potential is too far from r²SCAN+U here. By a sum over point charges, the charge's interaction with its copies makes the barrier too high by about 0.8 eV divided by the static permittivity, which wasn't calculated.", "The supercell's net moment is 0.0 μB with the vacancy at rest, and 0.0 at the saddle. Each was started from one pattern of spins, and other states of the spins or orbitals, which weren't searched, could shift the barrier.", "On the potential's vacancy and saddle, r²SCAN+U found forces of 0.40 eV/Å (rms). Relaxing them in r²SCAN+U moved atoms by up to 0.15 Å. That took 2 steps for the vacancy and 1 step for the saddle.", "The saddle that limits the potential's easiest path in the larger cell lies there at 3.72 eV, against 4.00 eV in the supercell, so the cell's size may matter more than usual. The potential's own barrier is rough, as any over 3 eV is, since a potential learns few cells that are so squeezed. To the potential this lattice is squeezed, with a mean pressure of 5.5 GPa, which can shift its own values. PET-OMat learned the oxides and fluorides of Ni with a Hubbard U. PET-OMat takes no spins as input, and learned mostly from parallel ones.", "In the supercell the potential has 4.00 eV for the saddle that limits its own easiest path, and on the same structures, with no atom moved, a second potential, MACE-MPA-0, has 2.71 eV.", "The search follows a limited number of forms and hops, and can miss a lower path. Of 2 candidate hops, 1 was followed to a saddle.", "The remaining notes are on the crystal's structure and ground state.", "The lowest calculated mixture of competing phases rests on the fitted energy of Ni, with which that metal's compounds are usually off by 0.1 eV for each of its atoms, and seldom by over 0.3. Alloys and other metal-rich compounds of Ni are left out in r²SCAN+U, and one of them might lower the mixture."]}, "run_times": {"this_property": ["The learned potential PET-OMat, relaxations and nudged elastic bands for a vacancy's hops (63 atoms, at least 1 path, minima and saddles relaxed again with 255 atoms): 51 s on 16 vCPUs (AMD EPYC).", "The learned potential PET-OMat, finite-difference Hessian to precondition DFT's steps, 2 runs (63 atoms): 53 to 55 s each on 4 vCPUs (AMD EPYC).", "r²SCAN+U single point, 5 runs (63 atoms, 1 k-point, spin-polarised, charged cell): 93 s to 3.7 min each on 4 vCPUs (Intel Xeon), summing to 12 min.", "Together these used 69 vCPU-minutes."]}}